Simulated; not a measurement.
{"formula": "Ag2MgGeTe4", "space_group": "I-42m", "property": "lattice thermal conductivity", "of": {"temperature_K": 300}, "method": {"name": "the phonons' Boltzmann equation with three-phonon, four-phonon and isotope scattering, and wave-like tunnelling between branches, on forces from r²SCAN+rVV10", "program": "The DFT code, phono3py 4.13 and FourPhonon 1.3, with our own scripts for the force constants", "known_error": "In our test of r²SCAN near 300 K on 7 crystals with such strongly damped phonons, it was typically a factor of 1.4 from the measured value, and mostly too low."}, "notes": ["The crystal is taken as perfectly ordered, and any mixing of its elements on one kind of site, as in a solid solution, would usually lower the conductivity, and greatly if their masses differ widely.", "The conductivity is a mean over directions, for the perfect lattice as it is at 0 K, whether or not that survives to this temperature.", "The force constants were fitted to the forces in 140 randomly displaced supercells, with Born charges found by perturbation theory with r²SCAN.", "The strongest bonds set the cubic forces' share, which says little of a loosely held atom.", "The carriers' medians are weighted by the heat that each mode carries, and that of the free path needn't be the product of the other two. These medians follow whichever modes still carry the heat, so more scattering can raise them.", "Branches are counted from the lowest at each wavevector.", "The phonons' mesh has 1,210 wavevectors, and a listed mode's share of the heat is that of all its equivalent wavevectors together. The modes nearest Γ also stand for the longer waves that the mesh misses, so their shares, and those of the lowest frequencies, depend on the mesh. The four-phonon rates are sampled at random, so the lifetime and share of a mode that is scattered mostly that way can be far off.", "Tunnelling between branches is in the conductivity, and is left out of the shares of the heat and of the medians.", "The grains' walls are taken to scatter every phonon. The values by axis within one grain have the bulk crystal's tunnelling.", "Wavevectors q are in the reciprocal axes of the conventional cell.", "The values leave out spin–orbit coupling.", "The remaining notes are on the crystal's structure and ground state.", "The ground state's two gaps alone don't show whether spin–orbit coupling has inverted the bands.", "r²SCAN+rVV10 puts Cu's and Ag's filled d levels too high, so such a compound's gap is typically 0.6 to 1.1 eV too narrow, and can close.", "With spin–orbit coupling a gap in r²SCAN+rVV10 is usually too narrow, unless the bands are inverted, so it needn't be nearer the real one than the gap without."], "caution": "Some of these results are doubtful; see the notes after them.", "values": {"conductivity_W_per_m_K": 0.87, "conductivity_by_axis_W_per_m_K": {"a": 0.97, "b": 0.97, "c": 0.67}, "isotopically_pure_conductivity_W_per_m_K": 0.88, "conductivity_in_100_nm_grains_W_per_m_K": 0.69, "conductivity_by_axis_within_one_100_nm_grain_W_per_m_K": {"a": 0.79, "b": 0.79, "c": 0.49}, "frequency_below_which_heat_is_carried_in_100_nm_grains_cm-1": {"50%": 37, "90%": 88}, "percent_of_heat_by_the_lowest_three_branches_in_100_nm_grains": 45, "lattice_thermal_diffusivity_mm2_per_s": 0.69, "isochoric_heat_capacity_MJ_per_m3_K": 1.27, "heat_carriers": {"median_free_path_nm": 9.6, "median_speed_km_per_s": 1.4, "median_lifetime_ps": 8.8, "percent_of_heat_capacity_that_carries_half_the_heat": 1.6}, "frequency_below_which_heat_is_carried_cm-1": {"50%": 28, "90%": 82}, "percent_of_heat_by_frequency_cm-1": {"0 to 10": 13, "10 to 20": 25, "20 to 30": 14, "30 to 40": 11, "40 to 50": 10, "50 to 60": 6, "60 to 70": 7, "70 to 80": 3, "80 to 90": 4, "90 to 100": 2, "over 100": 5}, "percent_of_heat_by_branch": {"1": 18, "2": 22, "3": 16, "4": 3, "5": 7, "6": 7, "7 to 24": 27}, "modes_that_carry_the_most_heat": [{"branch": 3, "at": "q = (1/11, 0, 0)", "equivalent_wavevectors": 4, "frequency_cm-1": 15, "speed_km_per_s": 3.0, "lifetime_ps": 38, "percent_of_heat": 4.3}, {"branch": 1, "at": "q = (1/11, 0, 1/5)", "equivalent_wavevectors": 8, "frequency_cm-1": 9, "speed_km_per_s": 1.1, "lifetime_ps": 120, "percent_of_heat": 3.6}, {"branch": 3, "at": "q = (0, 0, 1/5)", "equivalent_wavevectors": 2, "frequency_cm-1": 17, "speed_km_per_s": 3.2, "lifetime_ps": 48, "percent_of_heat": 3.5}, {"branch": 2, "at": "q = (1/11, 0, 0)", "equivalent_wavevectors": 4, "frequency_cm-1": 8, "speed_km_per_s": 1.8, "lifetime_ps": 89, "percent_of_heat": 3.4}, {"branch": 1, "at": "q = (1/11, 0, 0)", "equivalent_wavevectors": 4, "frequency_cm-1": 8, "speed_km_per_s": 1.6, "lifetime_ps": 91, "percent_of_heat": 2.8}, {"branch": 2, "at": "q = (1/11, 1/11, 0)", "equivalent_wavevectors": 4, "frequency_cm-1": 13, "speed_km_per_s": 1.9, "lifetime_ps": 52, "percent_of_heat": 2.0}, {"branch": 2, "at": "q = (1/11, 1/11, 1/5)", "equivalent_wavevectors": 8, "frequency_cm-1": 12, "speed_km_per_s": 1.3, "lifetime_ps": 52, "percent_of_heat": 1.7}, {"branch": 3, "at": "q = (1/11, 0, 1/5)", "equivalent_wavevectors": 8, "frequency_cm-1": 23, "speed_km_per_s": 2.7, "lifetime_ps": 9.7, "percent_of_heat": 1.7}], "heat_capacity_weighted_anharmonic_linewidth_percent_of_frequency": 4.9, "cubic_forces_at_classical_thermal_displacements_percent_of_harmonic": 23, "four_phonon_percent_of_heat_carrying_phonons_scattering": 29, "tunnelling_percent_of_conductivity": 12}, "structure": {"cell": {"a": 6.314, "c": 12.623}, "sites": [["Ag", "4d", 0, 0.5, 0.25], ["Mg", "2a", 0, 0, 0], ["Ge", "2b", 0, 0, 0.5], ["Te", "8i", 0.2353, 0.2353, 0.3769]], "relaxed_in": "r²SCAN+rVV10", "starting_structure": "a calculated one, made by putting other elements into a structure from the Materials Project or the Crystallography Open Database and relaxing it with the learned potential PET-OMat"}, "ground_state": {"method": "r²SCAN+rVV10", "program": "dft", "energy_above_hull_meV_per_atom": 37, "magnetic_order": "none"}, "notes_on_the_results": {"notes": ["The conductivity would be 40% higher without four-phonon scattering, and 1% lower in the relaxation-time approximation.", "Our own correction for the longest sound waves, which phono3py's mesh samples poorly, gives 10% of the conductivity.", "Tunnelling isn't calculated again for the mean values without four-phonon scattering, with one isotope of each element and in grains, but is held at 0.11 W/(m K).", "By the fitted force constants, the lowest optical mode at Γ is 28 cm⁻¹, moving the atoms mostly perpendicular to c, with 58% of its kinetic energy on Te and 30% on Ag; and the lowest mode of the waves that double the cell, at the zone-boundary point q = (0, 0, 1), is 18 cm⁻¹, with 62% of its kinetic energy on Ag and 38% on Te. Under 40 cm⁻¹ the fit can be off by tens of cm⁻¹, and can hide a weak instability.", "At 300 K its phonons are strongly damped. Heat then also shifts their frequencies, which is left out, and can change the value by a third or more.", "A separate calculation of its harmonic spectrum, by frozen waves, found no imaginary mode at its own wavevectors."]}, "run_times": {"this_property": ["Drawing of randomly displaced supercells: 1 s on 4 vCPUs (AMD EPYC).", "r²SCAN+rVV10 single point, 144 runs: from 18 s (24 atoms, 32 k-points) to 3.3 min (40 atoms, 32 k-points) on 16 vCPUs, summing to 78 min.", "r²SCAN DFPT permittivity and Born charges with their ground state (8 atoms, 147 k-points, further k-points of its own for the field's response): 37 s on 16 vCPUs (AMD EPYC).", "phono3py and FourPhonon, phonon Boltzmann transport with three-phonon scattering and randomly sampled four-phonon processes, after a fit of force constants to given forces (8 atoms, 1,210 three-phonon q-points): 3.8 min on 16 vCPUs (Intel Xeon).", "Together these used 22 vCPU-hours."]}}